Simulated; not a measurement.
{"formula": "Ta6NbRu2", "space_group": "C2/m", "property": "optical response and colour of a metal", "method": {"name": "r²SCAN", "program": "dft", "known_error": "In our tests on 21 metals, its reflectance near 633 nm missed the measured one by 4 percentage points in the median, but by 19 to 28 in copper, TiN and AuAl₂, and in an earlier test by 38 in VN."}, "notes": ["The spectrum is that of independent particles, without local fields or spin–orbit coupling. The free electrons' damping isn't calculated, but taken as 0.1 eV. The transitions between bands are smeared by 0.1 eV, and their lifetimes, which would smooth peaks and dips, are left out.", "A reflectance is a flat surface's at normal incidence, and the colour is that of its mirror reflection in daylight. They and ε are means over polarisations. The film is free-standing and has that mean ε, and the sunlight is AM1.5G. The sphere is far smaller than the wavelength, and a value for a range is a mean over photon energy.", "The lowest plasmon is taken as the first energy at which ε₁ rises through zero with an ε₂ under 2, or under 5 if that zero is sharp. The strongest peak of energy loss can lie far higher. Over 8 eV ε₁ often grazes zero, so the plasmon can be many eV wide, and another zero could have counted. Its energy hasn't been tested against measurement."], "values": {"unscreened_plasma_energy_of_free_electrons_eV": 5.0, "least_unscreened_plasma_energy_over_polarisations_eV": 4.67, "polarisation_of_plasmon_and_onset": "in the direction in which the crystal conducts best", "lowest_plasmon_eV": 15.61, "interband_onset_eV": null, "reflectance_percent": {"450 nm": 58, "550 nm": 61, "633 nm": 61, "650 nm": 62}, "permittivity_at_633_nm": {"ε1": -2.7, "ε2": 30}, "interband_ε2": {"0.5 eV": 90, "0.75 eV": 67, "1 eV": 51, "1.25 eV": 42, "1.5 eV": 35, "2 eV": 29, "3 eV": 18, "5 eV": 14}, "plasmonic_quality_−ε1/ε2_at_633_nm": 0.09, "colour_CIELAB": {"L*": 82, "a*": -1, "b*": 2, "C*": 2}, "sunlight_absorbed_by_an_opaque_piece_percent": 35, "daylight_through_a_10_nm_film_percent": 15, "width_of_hyperbolic_range_eV": 0.0, "absorption_of_a_small_sphere_in_water_um2_per_um3": {"400 to 700 nm": 11, "700 to 1350 nm": 3.6}, "mean_interband_ε2_from_800_to_2500_nm": 55}, "structure": {"cell": {"a": 10.268, "b": 3.212, "c": 9.731, "beta": 108.53}, "sites": [["Ta", "4i", 0.004, 0, 0.3312], ["Ta", "4i", 0.3299, 0, 0.1123], ["Ta", "4i", 0.3307, 0, 0.4389], ["Nb", "2a", 0, 0, 0], ["Ru", "4i", 0.3339, 0, 0.7788]], "relaxed_in": "r²SCAN", "starting_structure": "a calculated one from the Alexandria database"}, "ground_state": {"method": "r²SCAN", "program": "dft", "energy_above_hull_meV_per_atom": 43, "magnetic_order": "none"}, "notes_on_the_results": {"notes": ["The free electrons' plasma energy is 5.00 eV (5.5 along b, 4.8 at 39° from c and 4.7 at 20° from a). The plasmon is given for light polarised in the direction in which the crystal conducts best. That polarisation's ε₁ first rises through zero at 4.00 eV, but with an ε₂ of 13 that is too damped to count as a plasmon. The lowest zero that is sharp, or has little loss, is the plasmon at 15.61 eV.", "For light polarised in the direction in which the crystal conducts best, the ε₂ of the transitions between bands is already over 1 at 0.3 eV, the lowest energy that is looked at, so no onset is given. A clear window, in which it stays under 1 just above the plasmon, is looked for only where the plasmon lies under 5 eV.", "At 633 nm, by axis, ε is −8.2 + 30i along b, −0.57 + 27i at 30° from a and 0.59 + 31i at 11° from c. Depending on the polarisation, the reflectance runs from 59 to 65%, a contrast of 7 points by the unrounded values.", "The absorption of a small sphere of it in water has no strong, clear peak between 0.5 and 5 eV, but rises to 37 μm² per μm³ by 5 eV. The sphere's plasmon needs ε₁ near −3.5 and a small ε₂.", "From 4.01 eV to 4.44 eV, ε₁ is negative for one polarisation and positive for another, and that is the widest of several such stretches. But to count as hyperbolic it has to be larger in size than ε₂ in both, and no such range is 0.05 eV wide. Within that stretch it comes nearest at 4.28 eV, where ε is −1.0 + 14i at 14° from a and 0.39 + 14i along b."]}, "run_times": {"this_property": ["r²SCAN single point with independent-particle optics (9 atoms, 432 k-points, 154 bands, k·p interpolation between the k-points): 4.4 min on 4 vCPUs (AMD EPYC)."]}}